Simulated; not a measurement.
{"formula": "Rb3KMg2H8", "space_group": "P-3m1", "property": "relaxed structure and formation energy", "method": {"name": "r²SCAN", "program": "dft", "known_error": "On compounds other than oxides and halides in our tests, it missed measured formation enthalpies by 0.06 eV per atom and volumes by 1.6% on average. Its competing phases and elements may have used any of our builds. Put on one zero, their energies agreed within 0.13 meV per atom in nine of ten, but about one magnetic run in fifty ended in another state."}, "notes": ["A learned potential took the relaxation's first steps, and DFT finished it. No distortion of lower symmetry was looked for, except any that an order of spins or orbitals brings, so the crystal may be unstable against one.", "The hull is built from a list of measured and predicted phases of these elements, in the same method. Most of those were relaxed by a learned potential and then loosely by DFT, which in a few left the potential's cell as it was.", "The formation energy leaves out zero-point energy, which matters with so much hydrogen.", "A label such as Rb1 counts that element's sites, in the structure's order.", "The formation energy is relative to bcc Rb, bcc K, hcp Mg and H₂ molecules.", "Our list of phases has no other structure of this formula, so none was compared.", "The gap in r²SCAN is typically 20 to 30% too narrow, by our tests."], "values": {"formation_energy_eV_per_atom": -0.292, "energy_above_hull_meV_per_atom": 42, "cohesive_energy_eV_per_atom": 2.09, "band_gap_eV": 4.37, "gap_is_direct": false, "least_direct_gap_eV": 4.61, "density_g_per_cm3": 2.05, "volume_Å3_per_atom": 20.33, "magnetic_order": "none", "dimensions_of_bonding": 3, "is_polar": false, "nearest_neighbours_Å": {"Mg–H": 1.8, "K–H": 2.57, "Rb–H": 2.65}, "neighbours": {"Rb1": "12 H (6 at 3.15 and 6 at 3.68 Å) [distorted RbH₁₂ icosahedron]", "Rb2": "10 H (1 at 2.65, 6 at 3.21 and 3 at 3.31 Å)", "K": "6 H at 2.57 Å [KH₆ octahedron, angles 85 to 95°]", "Mg": "4 H (1 at 1.80 and 3 at 1.85 Å) [MgH₄ tetrahedron, angles 104 to 115°]", "H1": "1 Mg at 1.80 Å and 4 Rb (1 at 2.65 and 3 at 3.68 Å)", "H2": "1 Mg at 1.85 Å, 1 K at 2.57 Å and 4 Rb (1 at 3.15, 2 at 3.21 and 1 at 3.31 Å)"}, "shortest_distances_of_other_pairs_Å": {"Rb–Mg": 3.63, "Rb–K": 3.88}, "lowest_mixture_of_other_formulas": [{"formula": "Rb2MgH4", "space_group": "I4/mmm", "share_of_atoms": 0.75, "formation_energy_eV_per_atom": -0.327, "structure_is_by_analogy": true}, {"formula": "K2MgH4", "space_group": "I4/mmm", "share_of_atoms": 0.25, "formation_energy_eV_per_atom": -0.352, "structure_is_from": "the Materials Project"}], "energy_above_that_mixture_meV_per_atom": 42}, "structure": {"cell": {"a": 6.377, "c": 8.082}, "sites": [["Rb", "1a", 0, 0, 0], ["Rb", "2d", "1/3", "2/3", 0.3467], ["K", "1b", 0, 0, 0.5], ["Mg", "2d", "1/3", "2/3", 0.7958], ["H", "2d", "1/3", "2/3", 0.0186], ["H", "6i", 0.181, 0.819, 0.6995]], "relaxed_in": "r²SCAN", "before_relaxation": {"source": "a calculated one from the Alexandria database", "space_group": "P-3m1", "cell": {"a": 6.368, "c": 8.07}, "sites": [["Rb", "1a", 0, 0, 0], ["Rb", "2d", "1/3", "2/3", 0.3464], ["K", "1b", 0, 0, 0.5], ["Mg", "2d", "1/3", "2/3", 0.7965], ["H", "2d", "1/3", "2/3", 0.0208], ["H", "6i", 0.1799, 0.8201, 0.7013]]}}, "notes_on_the_results": {"notes": ["No moments survive from a start with parallel spins.", "The band gap is indirect, from Γ to M. The least direct gap lies at a point near k = (0.43, 0.05, 0). Here k is in the reciprocal axes of the conventional cell."]}, "run_times": {"relaxation_and_ground_state": ["The learned potential PET-MAD, first guess at the structure, which DFT may not use (14 atoms): 12 s on 4 vCPUs (Intel Xeon).", "r²SCAN single point, 2 runs (14 atoms): 10 s (36 k-points, spin-polarised) and 11 s (144 k-points) on 4 vCPUs (Intel Xeon).", "r²SCAN relaxation (14 atoms, 36 k-points, 4 steps): 9 s on 4 vCPUs (Intel Xeon).", "r²SCAN single point with band energies, 3 runs (14 atoms, 36 k-points): from 10 s (bands at 14 k-points) to 21 s (bands at 42 k-points) on 4 vCPUs (Intel Xeon), summing to 50 s.", "Together these used 6.1 vCPU-minutes."]}}